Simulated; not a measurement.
{"formula": "Mn2(PO4)(P2O7)", "space_group": "P-1", "property": "relaxed structure and formation energy", "method": {"name": "r²SCAN+U (U = 1.7 eV on Mn)", "program": "dft", "known_error": "On oxides and halides with a U in our tests, it missed measured formation enthalpies by 0.03 eV per atom and volumes by 1% on average. Its competing phases and elements may have used one too. Put on one zero, their energies agreed within 0.13 meV per atom in nine of ten, but about one magnetic run in fifty ended in another state."}, "notes": ["A learned potential took the relaxation's first steps, and DFT finished it. No distortion of lower symmetry was looked for, except any that an order of spins or orbitals brings, so the crystal may be unstable against one.", "The hull is built from a list of measured and predicted phases of these elements, in the same method. Most of those were relaxed by a learned potential and then loosely by DFT, which in a few left the potential's cell as it was.", "The energies of the metals with a U, and of O₂, F₂ and Cl₂, each have a shift that is fitted to measured formation enthalpies.", "A label such as Mn1 counts that element's sites, in the structure's order.", "The formation energy is relative to Mn's fitted energy, black P (measured enthalpies usually start from red P or else from white P, which lies higher) and O₂'s fitted energy.", "In our tests on oxides, the gap in r²SCAN with a U missed measured ones by 0.5 eV on average, and was about as often too wide as too narrow.", "r²SCAN+U can choose the wrong magnetic order, or give one to a crystal that really has none.", "With a U, an order of the d orbitals can distort a crystal far more than it really does."], "caution": "Some of these results are doubtful; see the notes after them.", "values": {"formation_energy_eV_per_atom": -2.243, "energy_above_hull_meV_per_atom": 40, "band_gap_eV": 0.62, "gap_is_direct": false, "least_direct_gap_eV": 0.71, "density_g_per_cm3": 3.29, "volume_Å3_per_atom": 11.95, "magnetic_order": "ferromagnetic", "kind_of_order_is_decided_in_this_method": true, "net_moment_μB_per_formula_unit": 7.0, "dimensions_of_bonding": 3, "is_polar": false, "nearest_neighbours_Å": {"P–O": 1.49, "Mn–O": 1.81}, "neighbours": {"Mn1": "6 O at 1.81 to 2.06 Å [MnO₆ octahedron, uneven bonds, angles 75 to 98°]", "Mn2": "6 O at 1.87 to 2.30 Å [MnO₆ octahedron, uneven bonds, angles 82 to 97°]", "P1, P2 and P3": "4 O at 1.49 to 1.61 Å", "O1, O2, O3, O5, O6, O8 and O9": "1 P at 1.50 to 1.57 Å and 1 Mn at 1.81 to 1.93 Å (P–O–Mn 123 to 161°)", "O4": "1 P at 1.58 Å and 2 Mn at 2.01 and 2.06 Å", "O7": "1 P at 1.49 Å and 1 Mn at 2.08 Å (P–O–Mn 132°)", "O10": "1 P at 1.52 Å and 2 Mn at 2.01 and 2.30 Å", "O11": "2 P at 1.58 and 1.61 Å (127° apart)"}, "shortest_distances_of_other_pairs_Å": {"Mn–Mn": 3.24}, "lowest_mixture_of_other_formulas": [{"formula": "MnP2O7", "space_group": "P-1", "share_of_atoms": 0.625, "formation_energy_eV_per_atom": -2.249, "structure_is_from": "the Materials Project"}, {"formula": "MnPO4", "space_group": "P2_1/c", "share_of_atoms": 0.375, "formation_energy_eV_per_atom": -2.34, "structure_is_by_analogy": true}], "energy_above_that_mixture_meV_per_atom": 40}, "structure": {"cell": {"a": 7.084, "b": 7.151, "c": 8.616, "alpha": 72.28, "beta": 71.58, "gamma": 71.38}, "sites": [["Mn", "2i", 0.1134, 0.1412, 0.0357], ["Mn", "2i", 0.3671, 0.3787, 0.4613], ["P", "2i", 0.0447, 0.4657, 0.2436], ["P", "2i", 0.3196, 0.9407, 0.7129], ["P", "2i", 0.4622, 0.8392, 0.2101], ["O", "2i", 0.0374, 0.6337, 0.0823], ["O", "2i", 0.0543, 0.2589, 0.2103], ["O", "2i", 0.1384, 0.5045, 0.6102], ["O", "2i", 0.1378, 0.9696, 0.8734], ["O", "2i", 0.2444, 0.4529, 0.2817], ["O", "2i", 0.262, 0.8957, 0.1593], ["O", "2i", 0.2778, 0.1071, 0.5652], ["O", "2i", 0.3507, 0.2302, 0.9287], ["O", "2i", 0.3803, 0.7275, 0.6903], ["O", "2i", 0.4618, 0.68, 0.3745], ["O", "2i", 0.492, 0.0383, 0.2332]], "relaxed_in": "r²SCAN+U (U = 1.7 eV on Mn)", "before_relaxation": {"source": "a calculated one from the Materials Project", "space_group": "C2/c", "cell": {"a": 11.827, "b": 8.474, "c": 8.909, "beta": 114.64}, "sites": [["Mn", "8f", 0.1226, 0.2402, 0.0431], ["P", "4e", 0, 0.0361, 0.25], ["P", "8f", 0.1092, 0.4395, 0.7137], ["O", "4e", 0, 0.4756, 0.25], ["O", "8f", 0.0428, 0.3316, 0.5631], ["O", "8f", 0.075, 0.0594, 0.9071], ["O", "8f", 0.0994, 0.1387, 0.2252], ["O", "8f", 0.182, 0.4282, 0.1804], ["O", "8f", 0.1873, 0.3443, 0.8706]]}}, "notes_on_the_results": {"notes": ["The crystal's relaxation began in space group C2/c with 32 atoms in the primitive cell, and didn't keep that symmetry.", "Through its 6 O, each Mn shares an edge with 1 Mn, and corners with 6 P. Through its 4 O, P1 shares corners with 4 Mn. Through their 4 O, P2 and P3 each share corners with 4 Mn and 1 P (P–O–P 127°).", "No other structure of this formula was found to lie lower.", "The gap depends on the magnetic order: on the k-points of the final runs in r²SCAN+U, an order with opposed spins at +5.8 meV per Mn has a gap about 0.5 eV wider than the given order's.", "Occupations of the d shells' natural orbitals, out of 1 for each spin, with U = 1.7 eV on Mn: Mn2, majority 1.00, 0.99 × 2, 0.98, 0.40 and minority 0.23, 0.14, 0.09, 0.06, 0.05; Mn1, majority 0.99 × 3, 0.49, 0.45 and minority 0.29, 0.28, 0.15, 0.13, 0.11.", "The electrons with a U may settle in several states, and this is the lowest that a search found in this cell. The orbitals with a U have less symmetry than the starting structure, and the atoms were free to follow.", "The band gap is indirect, from a point near k = (0.18, 0.01, 0.27) to the zone-boundary point k = (0.5, 0.5, 0). Both edges of the gap belong to the majority spin. The least direct gap within one spin lies at the zone-boundary point k = (0.5, 0.5, 0). Here k is in the reciprocal axes of the conventional cell."]}, "run_times": {"relaxation_and_ground_state": ["The learned potential PET-OMat, first guess at the structure, which DFT may not use (32 atoms): 17 s on 4 vCPUs (AMD EPYC).", "r²SCAN+U single point, 75 runs: from 13 s (32 atoms, 30 k-points, spin-polarised) to 3.8 min (64 atoms, 64 k-points, spin-polarised) on 16 vCPUs (AMD EPYC), summing to 53 min.", "r²SCAN+U search for the lowest filling of the orbitals, 2 runs (32 atoms, spin-polarised, light settings): 92 s (9 k-points) and 93 s (8 k-points) on 4 vCPUs (AMD EPYC).", "r²SCAN+U search for the lowest filling of the orbitals (64 atoms, 4 k-points, spin-polarised, light settings): 26 s on 16 vCPUs (AMD EPYC).", "r²SCAN+U relaxation, 9 runs (spin-polarised): from 31 s (32 atoms, 48 k-points, 3 steps) to 6.6 min (64 atoms, 64 k-points, 20 steps) on 16 vCPUs (AMD EPYC), summing to 17 min.", "r²SCAN+U single point with band energies, 2 runs (32 atoms, 120 k-points, spin-polarised): 50 s (bands at 46 k-points) and 1.9 min (bands at 203 k-points) on 16 vCPUs (AMD EPYC).", "Together these used 20 vCPU-hours."]}}